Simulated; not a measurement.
{"material": "amorphous As₄₉Te₃₀Se₂₁", "nominal_atomic_percent": {"As": 49.0, "Se": 21.0, "Te": 30.0}, "how_its_cells_were_made": "A learned potential (a NEP) cooled 6 melts of about 100 atoms (starting temperature 1200 K) at 0.7 K/ps, under 0.3 GPa, and another, PET-MAD, annealed them. VASP, in r²SCAN+rVV10 without spin, then relaxed each glass's atoms and volume at 0 K. The melts were cooled under a load, which was chosen to bring six trial glasses near their measured densities. So fast a quench leaves more disorder than a real glass has, and the composition may really crystallise or unmix.", "cell": "Number 2 of 6. One cell's values scatter about the glass's.", "atoms_in_the_cell": {"As": 50, "Se": 21, "Te": 30}, "structure": {"method": "A learned potential's quench, last relaxed in r²SCAN+rVV10 by our DFT code.", "cubic_cell_side_angstrom": 14.553, "positions_angstrom": {"As": [[3.57, 6.04, 8.19], [9.75, 1.15, 3.36], [3.29, 10.52, 1.09], [0.66, 13.12, 11.51], [13.3, 11.43, 11.52], [5.88, 12.81, 4.73], [10.29, 14.06, 12.48], [7.56, 4.06, 2.46], [3.81, 2.63, 2.09], [3.55, 11.88, 3.18], [10.13, 6.33, 4.69], [5.01, 0.65, 13.08], [6.77, 3.72, 10.6], [13.71, 3.97, 13.17], [9.43, 11.28, 5.58], [12.74, 1.44, 7.64], [9.12, 11.88, 9.47], [2.18, 13.8, 2.56], [0.01, 3.11, 4.34], [8.0, 8.4, 7.4], [14.35, 13.15, 2.83], [1.47, 5.55, 6.95], [11.33, 12.78, 4.87], [9.76, 6.9, 2.3], [8.18, 2.72, 4.46], [0.04, 6.82, 3.92], [10.12, 0.26, 5.62], [8.1, 13.33, 6.07], [1.1, 1.35, 14.18], [13.0, 5.06, 7.74], [0.77, 2.42, 11.97], [5.65, 0.93, 2.24], [0.57, 0.84, 5.31], [5.28, 11.78, 0.15], [8.91, 0.96, 9.12], [0.59, 3.52, 0.66], [2.9, 0.6, 4.55], [7.52, 13.52, 8.45], [3.3, 6.51, 1.25], [8.6, 5.09, 13.97], [6.88, 6.19, 7.16], [11.04, 8.99, 2.13], [4.27, 3.46, 10.51], [3.53, 9.52, 12.68], [13.29, 0.47, 14.06], [12.35, 12.09, 13.74], [10.68, 10.18, 13.83], [1.21, 8.98, 10.24], [13.7, 0.54, 11.62], [7.39, 7.68, 1.7]], "Se": [[7.31, 2.14, 1.04], [8.23, 7.44, 13.94], [7.46, 2.83, 8.47], [5.81, 10.24, 12.91], [10.95, 12.7, 2.49], [6.22, 1.4, 4.58], [0.38, 5.57, 9.09], [13.56, 2.53, 2.22], [1.65, 7.11, 14.17], [4.7, 6.71, 6.2], [4.44, 8.59, 1.94], [2.1, 5.69, 3.21], [0.71, 7.69, 6.12], [11.93, 2.45, 13.62], [10.53, 10.99, 7.7], [3.06, 10.53, 10.53], [3.65, 13.27, 13.63], [0.03, 9.45, 12.3], [7.74, 6.63, 4.77], [4.01, 3.64, 8.12], [7.88, 9.89, 2.13]], "Te": [[11.9, 7.43, 7.93], [11.54, 8.58, 4.75], [3.51, 6.89, 12.36], [5.11, 4.55, 3.26], [8.56, 13.57, 2.34], [12.16, 2.75, 5.38], [14.42, 11.68, 5.03], [6.37, 6.29, 10.15], [9.35, 6.83, 9.04], [13.03, 7.68, 0.9], [6.77, 9.68, 9.35], [0.06, 11.76, 0.54], [11.96, 6.82, 12.0], [8.12, 0.79, 11.61], [3.89, 13.47, 6.39], [10.57, 9.17, 11.4], [9.99, 4.93, 11.75], [0.79, 1.98, 7.65], [10.74, 4.87, 1.02], [4.61, 10.38, 7.71], [3.96, 3.0, 14.01], [11.87, 3.28, 9.3], [0.78, 12.99, 8.85], [8.85, 11.93, 13.08], [6.06, 10.24, 5.32], [2.28, 10.27, 4.81], [11.26, 13.48, 10.11], [14.33, 10.41, 8.53], [0.3, 8.97, 2.48], [3.98, 0.83, 10.67]]}}, "density": {"method": "The volume that VASP's r²SCAN+rVV10 gave after the learned potential's quench.", "known_error": "It was about 4% under the measured density in 32 chalcogenide glasses and films.", "g_per_cm3": 4.97}, "thermal_conductivity": {"method": "Calculated by the harmonic theory of Allen and Feldman, in r²SCAN+rVV10 without spin, by our plane-wave PAW DFT code. That relaxed the cell's atoms again at its volume, to 0.003 eV/Å, and found its force constants by perturbation theory, at 300 eV and Γ. They were interpolated to 4×4×4 wavevectors, with the long-ranged forces of the Born charges. A mode's diffusivity sums its couplings to the others by the heat flux, and we gave that sum's delta function a Gaussian's standard deviation of 0.35 meV, which is four spacings of the lower half of the modes. The modes have Bose–Einstein statistics, and the structure is frozen at every temperature. Anharmonicity, the long free paths of sound waves, any electrons' heat and a film's interfaces are left out.", "known_error": "It usually reads low, and it failed its check on changes. For about 35 chalcogenide glasses and films at room temperature, it gave a median of about 0.75 of the measured value, and 0.6 to 1.15 for eight in ten. Most bulk selenides read about 0.7, as did Ge₂Sb₂Te₅, the best-measured film, while one laboratory's films and two Te-rich glasses mostly read high. It followed the changes among bulk Ge–Ga–Se glasses, but among like tellurides it did worse than assuming none. Other temperatures are unchecked, and many such glasses soften or crystallise below 600 K.", "at_300_k_w_per_m_k": 0.137, "along_x_y_and_z_at_300_k_w_per_m_k": [0.14, 0.136, 0.134], "by_temperature_w_per_m_k": {"100 K": 0.126, "150 K": 0.132, "200 K": 0.135, "250 K": 0.136, "300 K": 0.137, "400 K": 0.137, "500 K": 0.138, "600 K": 0.138}}, "dielectric_response": {"method": "Perturbation theory in r²SCAN+rVV10 by our DFT code, on one shifted k-point, with the ions' part from the harmonic modes at Γ. One soft mode can dominate that part in a cell.", "known_error": "These weren't checked against measurements, and defect levels in a quenched cell's gap can inflate them. In 99 chalcogenide cells the electronic constant was a median 6% above that of a method in VASP, and the static one 9%. In this cell, the program warned that the k-points may be too few for this response.", "electronic_dielectric_constant": 13.1, "static_dielectric_constant": 20.1, "mean_born_charges_e": {"As": 0.9, "Se": -1.44, "Te": -0.5}}, "run_times": ["r²SCAN+rVV10 relaxation, perturbation theory with a field and Allen–Feldman sums in our DFT code (101 atoms): 1,357 s on 16 vCPUs (AMD EPYC)."]}